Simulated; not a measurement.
{"material": "amorphous Sc₀.₉Nd₀.₁O₁.₂₉N₀.₁₄ on GaN", "family": "amorphous insulators on GaN and silicon carbide", "design": {"channel": "GaN", "host": "Sc", "guest": "Nd", "share": 0.1, "nitrogen": 0.1}, "what": "one cell of amorphous Sc₀.₉Nd₀.₁O₁.₂₉N₀.₁₄", "formula": "Nd4Sc38N6O54", "method": "Quenched from the melt with the learned potential PET-MAD, which also gave the vibrations, and relaxed with its cell in r²SCAN (our DFT code). The gap with vibrations is from one snapshot, so its difference from the gap at rest is noisy. A gap is at Γ. It passes over one filled level for every 20 anions, and up to as many empty ones that are spread over fewer than ten atoms. The optical permittivity is from r²SCAN in VASP.", "check_against_measurements": {"summary": "Barriers for holes were compared with 18 photoemission values from three groups, mostly of simple oxides on GaN. A change of insulator within one group's values was 0.63 eV off, against 1.03 eV for predicting no change, but among the metal oxides alone it was hardly better than predicting no change. Barriers for electrons failed the same check (1.6 eV off, no better than no change), and oxynitrides, the interface's own dipole and the other properties are unchecked.", "properties": {"barrier for holes": {"bar": "missed, with an error in a change of 0.63 eV, where 0.5 was allowed and predicting no change gives 1.03", "least_change_taken_as_resolved": "0.65 eV"}}, "failed": {"barrier for electrons": "an error in a change of 1.63 eV, against a bar of 0.50 and 1.60 for predicting no change"}}, "known_limit": "Against 12 measured cases on GaN and SiC, ten of this method's conduction edges were within about 0.8 eV, as often high as low. MgO's was about 3 eV too low, and that of an oxide of Al and Ti 1.5 eV too high. So a change in the barrier for electrons between insulators was no better than predicting none. Where our DFT code holds a lanthanide's 4f shell in the core, it uses pslibrary's PAW files with an added f projector. That projector was set by agreement with VASP, so a repeat in VASP isn't wholly independent.", "caveats": ["The learned potential treated Nd as La. DFT has Nd with its 4f shell in the core, so the edges leave out any 4f levels.", "By our own rule, a cell is partly crystallised if its cations' strongest Bragg peak is over half a perfect crystal's. Glassy ones have 0.15 to 0.4 of it, and some lie between.", "The hybrid's gaps of these glasses can miss those of real films by about 2 eV either way. Silica's is 9.9 eV against a measured 8.9 (Afanas'ev and Stesmans, 2000), and MgO's barriers on GaN are 2.3 eV for holes and 0.1 for electrons, against a measured 1.2 and 2.8 (Supardan and colleagues, 2019)."], "quench_ps": 14.1, "partly_crystallised": false, "gap_ev": {"r2scan": 3.497, "hse06": 4.51, "dielectric_dependent_pbe0": 5.057, "dielectric_dependent_pbe0_with_vibrations": 4.761}, "cations": {"Nd": {"anions_around": 7.0, "median_bond_angstrom": 2.428}, "Sc": {"anions_around": 5.579, "median_bond_angstrom": 2.106}}, "largest_force_left_ev_angstrom": 0.052, "structure_from_learned_potential": {"lattice_angstrom": [[11.126, 0.0, 0.0], [0.0, 11.126, 0.0], [0.0, 0.0, 11.126]], "sites_fractional": [["Nd", 0.8427, 0.1701, 0.9677], ["O", 0.4253, 0.0759, 0.233], ["Sc", 0.8539, 0.8041, 0.0438], ["Sc", 0.0076, 0.7349, 0.7404], ["Sc", 0.0766, 0.3651, 0.1661], ["O", 0.5362, 0.6827, 0.9148], ["O", 0.7333, 0.0161, 0.5951], ["Sc", 0.2718, 0.0752, 0.3238], ["O", 0.7237, 0.483, 0.2271], ["O", 0.39, 0.5767, 0.7399], ["O", 0.8249, 0.5792, 0.4496], ["Sc", 0.6785, 0.8428, 0.2582], ["O", 0.4074, 0.7403, 0.4431], ["O", 0.8205, 0.734, 0.2102], ["O", 0.6649, 0.0147, 0.3393], ["Sc", 0.4343, 0.6246, 0.3084], ["Sc", 0.0002, 0.2598, 0.4319], ["Sc", 0.635, 0.8507, 0.5778], ["Nd", 0.2082, 0.471, 0.7417], ["Sc", 0.2818, 0.9551, 0.7873], ["O", 0.8463, 0.6193, 0.74], ["Sc", 0.8865, 0.4982, 0.6104], ["O", 0.4094, 0.089, 0.773], ["O", 0.7515, 0.8241, 0.4393], ["Sc", 0.8932, 0.5645, 0.242], ["O", 0.0319, 0.3858, 0.5669], ["O", 0.3771, 0.347, 0.8157], ["O", 0.4153, 0.1634, 0.0091], ["Sc", 0.7007, 0.3161, 0.721], ["Sc", 0.7991, 0.2897, 0.244], ["O", 0.1107, 0.1339, 0.3782], ["Sc", 0.3488, 0.8906, 0.5371], ["Sc", 0.581, 0.0671, 0.7145], ["Sc", 0.8178, 0.0103, 0.4367], ["O", 0.7702, 0.6354, 0.9755], ["Sc", 0.8888, 0.5043, 0.9004], ["O", 0.2712, 0.5092, 0.5275], ["Sc", 0.6772, 0.4605, 0.4212], ["Sc", 0.8439, 0.9614, 0.7362], ["O", 0.9669, 0.0742, 0.8199], ["Sc", 0.0827, 0.9962, 0.5149], ["O", 0.7088, 0.249, 0.099], ["N", 0.1816, 0.002, 0.1735], ["Sc", 0.0057, 0.2234, 0.7156], ["O", 0.3711, 0.207, 0.4506], ["O", 0.1827, 0.2554, 0.7405], ["N", 0.2785, 0.5753, 0.9449], ["O", 0.3663, 0.8074, 0.6935], ["Sc", 0.3524, 0.7181, 0.8601], ["Sc", 0.3371, 0.0161, 0.0701], ["O", 0.2279, 0.3387, 0.0599], ["O", 0.4097, 0.4338, 0.2564], ["N", 0.6635, 0.8746, 0.7742], ["Sc", 0.5582, 0.1377, 0.4412], ["Sc", 0.6404, 0.5876, 0.096], ["Sc", 0.105, 0.5173, 0.4495], ["O", 0.9739, 0.9182, 0.3668], ["O", 0.5033, 0.9805, 0.5433], ["O", 0.0331, 0.6484, 0.3405], ["Sc", 0.1099, 0.6269, 0.9979], ["Sc", 0.6786, 0.6633, 0.7862], ["O", 0.9631, 0.1304, 0.5653], ["N", 0.9903, 0.5069, 0.0818], ["O", 0.161, 0.8119, 0.8368], ["O", 0.5049, 0.5095, 0.4509], ["O", 0.875, 0.1546, 0.3383], ["O", 0.6863, 0.8825, 0.0748], ["O", 0.6427, 0.4695, 0.7998], ["Sc", 0.3275, 0.4901, 0.0976], ["O", 0.2275, 0.9186, 0.4069], ["Sc", 0.3291, 0.1751, 0.6402], ["Nd", 0.1538, 0.7994, 0.25], ["O", 0.0457, 0.5781, 0.8394], ["Sc", 0.0613, 0.9393, 0.9513], ["N", 0.2308, 0.0214, 0.6222], ["Sc", 0.5755, 0.8607, 0.937], ["O", 0.6396, 0.2828, 0.3509], ["O", 0.0468, 0.7827, 0.0638], ["O", 0.9252, 0.9874, 0.0715], ["Sc", 0.4411, 0.6247, 0.5789], ["O", 0.3941, 0.8843, 0.9507], ["O", 0.7006, 0.1528, 0.813], ["Sc", 0.3435, 0.3836, 0.4103], ["O", 0.565, 0.7014, 0.2181], ["O", 0.9391, 0.3942, 0.3151], ["O", 0.954, 0.8675, 0.6115], ["N", 0.8848, 0.3446, 0.7996], ["Sc", 0.2833, 0.2289, 0.9146], ["O", 0.5093, 0.4666, 0.0475], ["O", 0.7547, 0.3841, 0.5643], ["Nd", 0.5157, 0.2616, 0.1575], ["O", 0.9155, 0.8413, 0.8631], ["O", 0.172, 0.3831, 0.3391], ["Sc", 0.0076, 0.063, 0.2207], ["O", 0.2073, 0.0535, 0.9262], ["O", 0.6072, 0.6778, 0.6208], ["O", 0.5639, 0.2136, 0.6108], ["Sc", 0.9164, 0.7424, 0.4582], ["O", 0.971, 0.2262, 0.1347], ["O", 0.0308, 0.6331, 0.582], ["Sc", 0.4783, 0.4812, 0.8677], ["O", 0.2878, 0.6397, 0.2025]]}, "structure_after_r2scan": {"lattice_angstrom": [[11.299, -0.233, -0.274], [-0.233, 10.985, -0.109], [-0.274, -0.109, 11.023]], "sites_fractional": [["Nd", 0.8428, 0.1708, 0.9676], ["O", 0.4363, 0.093, 0.2467], ["Sc", 0.8571, 0.8042, 0.0405], ["Sc", 0.0189, 0.7324, 0.7461], ["Sc", 0.0703, 0.3703, 0.1686], ["O", 0.5394, 0.6896, 0.9185], ["O", 0.7508, 0.0142, 0.6015], ["Sc", 0.2737, 0.0846, 0.3236], ["O", 0.7164, 0.4804, 0.2181], ["O", 0.3901, 0.5678, 0.7393], ["O", 0.8244, 0.5812, 0.4449], ["Sc", 0.686, 0.8417, 0.2547], ["O", 0.3775, 0.7363, 0.4328], ["O", 0.8191, 0.7318, 0.2059], ["O", 0.6715, 0.0117, 0.3405], ["Sc", 0.4279, 0.6258, 0.3035], ["Sc", 0.0108, 0.2595, 0.4282], ["Sc", 0.6452, 0.8465, 0.5691], ["Nd", 0.1927, 0.4732, 0.7339], ["Sc", 0.2922, 0.9523, 0.7906], ["O", 0.8418, 0.6254, 0.7357], ["Sc", 0.881, 0.5, 0.6094], ["O", 0.4447, 0.0538, 0.7742], ["O", 0.7623, 0.824, 0.4383], ["Sc", 0.8884, 0.5645, 0.2365], ["O", 0.0252, 0.3855, 0.5717], ["O", 0.3601, 0.3151, 0.7802], ["O", 0.4001, 0.187, 0.0151], ["Sc", 0.6894, 0.3214, 0.7218], ["Sc", 0.7975, 0.2854, 0.2489], ["O", 0.1171, 0.1348, 0.374], ["Sc", 0.3532, 0.8927, 0.5396], ["Sc", 0.6066, 0.0563, 0.7128], ["Sc", 0.8306, 0.0134, 0.4434], ["O", 0.7679, 0.635, 0.9706], ["Sc", 0.8865, 0.5098, 0.9003], ["O", 0.265, 0.5083, 0.5285], ["Sc", 0.6682, 0.4684, 0.4165], ["Sc", 0.8606, 0.9455, 0.7386], ["O", 0.9504, 0.0848, 0.8163], ["Sc", 0.0962, 0.0033, 0.5202], ["O", 0.7098, 0.2364, 0.1004], ["N", 0.1849, 0.9997, 0.1644], ["Sc", 0.9825, 0.2364, 0.7159], ["O", 0.3709, 0.2123, 0.4547], ["O", 0.1283, 0.2917, 0.8008], ["N", 0.277, 0.5585, 0.9316], ["O", 0.3566, 0.7959, 0.6909], ["Sc", 0.3566, 0.711, 0.8631], ["Sc", 0.3452, 0.0266, 0.0706], ["O", 0.2115, 0.3405, 0.0673], ["O", 0.4037, 0.4312, 0.2527], ["N", 0.6763, 0.871, 0.7754], ["Sc", 0.5544, 0.126, 0.4161], ["Sc", 0.6361, 0.5968, 0.0864], ["Sc", 0.098, 0.5174, 0.4489], ["O", 0.9791, 0.919, 0.3673], ["O", 0.5147, 0.9672, 0.5311], ["O", 0.0348, 0.6534, 0.3423], ["Sc", 0.1189, 0.6248, 0.0019], ["Sc", 0.674, 0.6614, 0.7853], ["O", 0.9734, 0.1295, 0.5573], ["N", 0.9859, 0.5105, 0.0799], ["O", 0.1726, 0.8011, 0.8534], ["O", 0.4951, 0.5163, 0.4481], ["O", 0.8798, 0.1525, 0.3363], ["O", 0.6923, 0.88, 0.0719], ["O", 0.6246, 0.4696, 0.7981], ["Sc", 0.3262, 0.4834, 0.0907], ["O", 0.232, 0.9307, 0.4097], ["Sc", 0.3825, 0.1764, 0.6506], ["Nd", 0.164, 0.7946, 0.2596], ["O", 0.0438, 0.575, 0.8399], ["Sc", 0.0799, 0.9319, 0.9752], ["N", 0.247, 0.0335, 0.6309], ["Sc", 0.5778, 0.8716, 0.9317], ["O", 0.6397, 0.2822, 0.3477], ["O", 0.0513, 0.7766, 0.0771], ["O", 0.9298, 0.985, 0.0665], ["Sc", 0.4241, 0.6277, 0.5784], ["O", 0.4, 0.8866, 0.9603], ["O", 0.6855, 0.1695, 0.8287], ["Sc", 0.3385, 0.385, 0.4112], ["O", 0.5637, 0.7005, 0.2214], ["O", 0.9406, 0.4005, 0.3175], ["O", 0.971, 0.8668, 0.6134], ["N", 0.8652, 0.3527, 0.7942], ["Sc", 0.2516, 0.2354, 0.9202], ["O", 0.5033, 0.465, 0.0395], ["O", 0.7375, 0.3951, 0.5629], ["Nd", 0.5268, 0.2814, 0.1536], ["O", 0.9342, 0.8355, 0.8689], ["O", 0.165, 0.3794, 0.3433], ["Sc", 0.0082, 0.0587, 0.2232], ["O", 0.2135, 0.0525, 0.9227], ["O", 0.5952, 0.681, 0.6168], ["O", 0.5629, 0.2015, 0.6076], ["Sc", 0.9242, 0.7462, 0.4579], ["O", 0.9701, 0.2235, 0.1384], ["O", 0.0351, 0.6295, 0.5866], ["Sc", 0.4637, 0.4573, 0.8554], ["O", 0.2769, 0.6357, 0.1866]]}, "run_times": ["r²SCAN and HSE06 on the channel's crystal in our DFT code (4 atoms): 11 s on 16 vCPUs (Intel Xeon).", "melt, quench and vibrations of the glass with PET-MAD, 6 runs (102 atoms): 1,463 to 1,666 s each on 4 vCPUs (AMD EPYC, Intel Xeon).", "r²SCAN relaxation of the glass in our DFT code, 6 runs (102 atoms): 196 to 900 s each on 16 vCPUs (AMD EPYC, Intel Xeon).", "levels of the glass in our DFT code, once with HSE06 and twice with dielectric-dependent PBE0, 6 runs (102 atoms): 392 to 574 s each on 16 vCPUs (Intel Xeon).", "melt and quench of the insulator on the channel with PET-MAD, 10 runs (293 atoms): 1,364 to 2,075 s each on 16 vCPUs (AMD EPYC).", "r²SCAN relaxation of the stack in our DFT code, 10 runs (383 atoms): 501 to 1,733 s each on 16 vCPUs (Intel Xeon)."]}